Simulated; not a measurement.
{"formula": "Ni5Rh4Cu", "space_group": "C2/m", "property": "magnetocrystalline anisotropy and orbital moments", "method": {"name": "r²SCAN with spin–orbit coupling, in the projected form, by second variation, summed by tetrahedra, without the spins' canting", "program": "dft", "known_error": "On 20 ferromagnetic metals in our tests, given their measured structures and orders, it had the measured easy direction for 16 and the anisotropy constant within a factor of two for 10, but another order can reverse its sign. r²SCAN has no unique form for spins that can tilt. On 60 random magnets with small cells, in the DFT code but with smearing, older PAW data and coarser k-meshes, the spin–orbit part in its multicollinear form, which we trust less, differed from the projected form's by a median of 21%, and had the other sign for 6."}, "notes": ["The anisotropy field is 2K/M, the magnetic hardness is √(K/μ₀M²), and the bound on the energy product is for a coercivity as large as that field.", "The anisotropy is for 0 K, and includes the dipolar energy. We haven't tested the orbital moments against measurements.", "An element's sites are numbered as they come in the structure.", "The remaining notes are on the crystal's structure and ground state.", "r²SCAN can give a metal moments that are too large, or that the real one lacks, and can choose the wrong order."], "caution": "The crystal's structure or ground state is in some doubt; see the notes after the results.", "values": {"anisotropy_constant_MJ_per_m3": 2.02, "anisotropy_energy_meV_per_magnetic_atom": 0.17, "easy_axis": "[0.36 0 1]", "hard_axis": "[−0.46 0 1]", "direction_is_clear_of_the_k_point_error": true, "anisotropy_field_T": 6.9, "magnetic_hardness_parameter": 2.16, "bound_on_the_energy_product_kJ_per_m3": 109, "spin_magnetisation_T": 0.74, "orbital_moments_μB": {"spins along [0.36 0 1]": {"Ni1": 0.057, "Ni2": 0.066, "Ni3": 0.07, "Rh1": 0.062, "Rh2": 0.071, "Cu": 0.006}, "spins along b": {"Ni1": 0.075, "Ni2": 0.057, "Ni3": 0.052, "Rh1": 0.07, "Rh2": 0.07, "Cu": 0.005}}}, "structure": {"cell": {"a": 13.128, "b": 3.662, "c": 5.174, "beta": 101.99}, "sites": [["Ni", "2a", 0, 0, 0], ["Ni", "4i", 0.1969, 0, 0.098], ["Ni", "4i", 0.4002, 0, 0.7048], ["Rh", "4i", 0.2, 0, 0.6012], ["Rh", "4i", 0.4022, 0, 0.1924], ["Cu", "2c", 0, 0, 0.5]], "relaxed_in": "r²SCAN", "starting_structure": "a calculated one from the Alexandria database"}, "ground_state": {"method": "r²SCAN", "program": "dft", "energy_above_hull_meV_per_atom": 51, "magnetic_order": "ferromagnetic"}, "notes_on_the_results": {"notes": ["Spin–orbit coupling is added to the collinear state by second variation. In r²SCAN the spin moments within atomic spheres are Ni1 0.92, Ni2 0.97, Ni3 0.93, Rh1 0.85, Rh2 0.82, Cu 0.11 μB. The magnetic atoms are taken to be those of Ni1, Ni2, Ni3, Rh1 and Rh2.", "The easiest direction is [0.36 0 1]. Spins along b cost 0.171 meV per magnetic atom more, and along [−0.46 0 1], the hardest, 0.186. The barrier between the first two is K = 2.02 MJ/m³, to within about 0.09 from the k-points and how they are summed.", "In meV per magnetic atom, the energy along b less that along [0.36 0 1] is made of +0.167 from spin–orbit coupling in second variation with smearing, +0.003 from removing the smearing and +0.000 from the dipolar fields between the atoms (without a sample's shape). Half the change in each element's spin–orbit energy is Ni −0.082, Rh +0.248, Cu +0.001. That splits what two elements cause together equally between them, and would add up to the first part if second order were exact.", "Orbital moments are means over a site's atoms, projected on orthogonalised (Löwdin) atomic orbitals, in second variation, and positive where parallel to the atom's spin.", "The dipolar part is summed over the spin density of the run without spin–orbit coupling. It leaves out each atom's field on itself, taking an atom to be all the points that lie nearest to it.", "In its projected form, r²SCAN sees the spin density only along the direction that is being tested, so a tilt of the spins away from that direction has no exchange field. Symmetry lets the spins cant when they lie along some of these directions. The projected form leaves out the energy of that canting, which can exceed the whole anisotropy, and reverse its sign.", "The finest k-mesh has 2,688 points. The directions' energies are summed on it by tetrahedra, which have no smearing but converge more slowly with the k-mesh. The density, the spin and orbital moments and the elements' shares have a Gaussian smearing of 0.1 eV. The PAW data and the cutoff, of 528 eV, are the defaults of the DFT code.", "The remaining notes are on the crystal's structure and ground state.", "The ground state leaves out spin–orbit coupling, which is strong on Rh, and can change or remove the moments, and with them the order and any gap."]}, "run_times": {"this_property": ["r²SCAN single point (10 atoms, 336 k-points, spin-polarised): 32 s on 8 vCPUs (Intel Xeon).", "NumPy and SciPy, dipolar sum over the spin density: 4 s on 8 vCPUs (Intel Xeon).", "r²SCAN single point with force-theorem magnetic anisotropy, continued from the converged state (10 atoms, 336 k-points, 2,688-point k-mesh for the non-self-consistent bands, spin-polarised): 5.0 min on 8 vCPUs (Intel Xeon).", "Together these used 45 vCPU-minutes."]}}